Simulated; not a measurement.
{"formula": "Au3TaTe4", "space_group": "P-43m", "property": "spin–orbit splittings at the band edges", "method": {"name": "r²SCAN with spin–orbit coupling", "program": "dft", "known_error": "In our tests on 11 semiconductors with no atom heavier than tellurium, r²SCAN's split-off energies were typically 5% under the measured ones (in Carrier and Wei, arXiv:cond-mat/0403409), while its gaps are usually too narrow, and its spin splittings have had only one test against measurement (Sakano et al., arXiv:1205.3005)."}, "notes": ["The bands, and so the gap, were made self-consistent with spin–orbit coupling, with no atom moved.", "Coordinates of k are in the reciprocal axes of the conventional cell.", "The remaining notes are on the crystal's structure and ground state.", "The gap in r²SCAN+rVV10 is typically 20 to 30% too narrow, by our tests."], "values": {"r²SCAN_gap_without_the_coupling_eV": 1.38, "r²SCAN_gap_with_the_coupling_eV": 1.29, "valence_top_at": "near k = (0.5, 0.5, 0.49)", "conduction_bottom_at": "near k = (0.5, 0.5, 0.25)", "valence_split_off_energy_eV": 0.25, "valence_spin_splitting_meV": 1, "conduction_spin_splitting_meV": 0}, "structure": {"cell": {"a": 6.212}, "sites": [["Au", "3c", 0, 0.5, 0.5], ["Ta", "1b", 0.5, 0.5, 0.5], ["Te", "4e", 0.2468, 0.2468, 0.2468]], "relaxed_in": "r²SCAN+rVV10", "starting_structure": "a calculated one from the Alexandria database"}, "ground_state": {"method": "r²SCAN+rVV10", "program": "dft", "energy_above_hull_meV_per_atom": 8, "magnetic_order": "none"}, "notes_on_the_results": {"notes": ["Without the coupling, the valence edge at R is a threefold level. With it, the edge there is fourfold, counting spins, and a twofold level lies 253 meV lower, which is the split-off energy.", "Without the coupling, the conduction edge isn't a threefold level that lies clear of the other bands, so it gets no split-off energy.", "Spins at the valence edge: the band's two branches lie 1.4 meV apart. The edge lies 0.009 Å⁻¹ from R, where time reversal makes them meet, and 1.2 meV higher than the band there. At R the level is fourfold, or nearly, so no one linear coefficient describes it. In the directions that were tried, a step of 0.004 Å⁻¹ parts the two levels nearest the gap as an α of up to 0.09 eV Å would, which doesn't count.", "Spins at the conduction edge: the band's two branches lie within 1 meV of each other. The edge is a valley away from the k-points at which time reversal makes them meet, so it has no linear coefficient. Of such points the band comes nearest to the edge at X, 17 meV higher, near which its branches part by 2αk, with α of 0.35 eV Å across [1 0 0] and next to nothing along it."]}, "run_times": {"this_property": ["r²SCAN single point, 2 runs (8 atoms): 11 s (54 k-points) and 13 s (256 k-points) on 4 vCPUs (AMD EPYC).", "r²SCAN single point with band energies, 2 runs (8 atoms, 54 k-points): 12 s (bands at 19 k-points) and 16 s (bands at 26 k-points) on 4 vCPUs (AMD EPYC).", "r²SCAN+SOC single point with band energies (8 atoms, 54 k-points, with a search for the band edges over many further k-points): 28 s on 16 vCPUs (AMD EPYC).", "Together these used 11 vCPU-minutes."]}}